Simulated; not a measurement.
{"formula": "MoO3Cl", "space_group": "P1", "property": "Bader charges", "method": {"name": "r²SCAN+rVV10, with Bader's analysis of the density", "program": "our DFT code", "known_error": "In our tests on over 100 crystals, our DFT code's and VASP's mean charges of an element differed by 0.01 e in the median, and by about 0.3 e at most, in perchlorates, where our DFT code's match a calculation with all the electrons."}, "notes": ["Sites are numbered by element in the order of the structure's list, and are given only where an element's atoms differ by 0.05 e or more.", "A Bader charge is not an oxidation state: in a salt it's usually smaller, and in an alloy it also counts how the atoms share the space.", "Our own script averages the atoms' charges, and gives any maximum of the density on a bond between two like atoms of a non-metal or metalloid to those atoms."], "caution": "The crystal's structure or ground state is in some doubt; see the notes after the results.", "values": {"mean_charges_e": {"Mo": 2.81, "O": -0.94, "Cl": 0.0}, "charges_of_unlike_sites_e": {"O1": -1.06, "O2": -1.06, "O3": -0.74, "O4": -1.01, "O5": -1.01, "O6": -0.75}, "mean_basin_volumes_Å3": {"Mo": 10.3, "O": 16.2, "Cl": 28.8}}, "structure": {"cell": {"a": 3.769, "b": 7.148, "c": 7.5, "alpha": 62.18, "beta": 80.53, "gamma": 90.1}, "sites": [["Mo", "1a", 0, 0, 0], ["Mo", "1a", 0.1839, 0.5734, 0.8486], ["O", "1a", 0.0808, 0.7629, 0.9555], ["O", "1a", 0.1018, 0.2937, 0.89], ["O", "1a", 0.2646, 0.7232, 0.5937], ["O", "1a", 0.5613, 0.0226, 0.9367], ["O", "1a", 0.6208, 0.534, 0.9135], ["O", "1a", 0.9266, 0.9069, 0.2542], ["Cl", "1a", 0.61, 0.441, 0.4385], ["Cl", "1a", 0.7901, 0.2029, 0.3886]], "relaxed_in": "r²SCAN+rVV10", "starting_structure": "a calculated one from the Alexandria database"}, "ground_state": {"method": "r²SCAN+rVV10", "program": "our DFT code", "energy_above_hull_meV_per_atom": 86, "magnetic_order": "none"}, "notes_on_the_results": {"notes": ["The remaining notes are on the crystal's structure and ground state.", "The crystal's relaxation moved far from the starting structure.", "At its size, the gap in r²SCAN+rVV10 is typically 20 to 40% too narrow, by our tests, and can be under half the real one."]}, "run_times": {"this_property": ["Our DFT code, r²SCAN+rVV10 single point with Bader charges (10 atoms, 240 k-points): 18 s on 16 vCPUs (Intel Xeon)."]}}